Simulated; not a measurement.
{"formula": "SnO2", "space_group": "Pa-3", "property": "point defect", "of": {"defect": "interstitial Li"}, "method": {"name": "HSE06 supercell at one k-point, with the atoms held where r²SCAN left them after a search in PBEsol, and corrected for its size", "program": "VASP 6.6.1, with our DFT code for the band gap and the permittivities, and pydefect 0.10.1 for the correction"}, "notes": ["Charges from +1 to −1 were calculated, in a supercell of 96 atoms whose images lie 10.2 Å apart. There, at one mean-value k-point, away from Γ, VASP relaxed four defect structures with PBEsol, and then, with r²SCAN, the best at each charge that the defect held. A relaxation stops, often at its first step in the second functional, once it is predicted to gain under 4 meV more in the first or 8 meV in the second, and that gain is counted. One that runs out of steps may have up to 50 meV left. The size correction (after Kumagai and Oba) uses a static permittivity of 21.", "Only its likeliest places were calculated, so a lower one may have been missed. Only the nearest neighbours are listed, so longer bonds may be left out.", "The remaining notes are on the crystal's structure and ground state.", "The gap of an oxide of Zn, Cd, In or tetravalent Sn in r²SCAN is often half the real one."], "caution": "Some of these results are doubtful; see the notes after them.", "structure": {"cell": {"a": 5.101}, "sites": [["Sn", "4a", 0, 0, 0], ["O", "8c", 0.3397, 0.3397, 0.3397]], "relaxed_in": "r²SCAN", "starting_structure": "a calculated one from the Materials Project"}, "values": {"host_band_gap_eV": 2.57, "stable_charges": [1, 0], "transition_levels": [{"charges": "+1/0", "above_valence_band_eV": 2.57, "below_conduction_band_eV": 0.0, "kind": "shallow donor"}]}, "ground_state": {"method": "r²SCAN", "program": "our DFT code", "energy_above_hull_meV_per_atom": 99, "magnetic_order": "none"}, "notes_on_the_results": {"notes": ["VASP then ran HSE06 on two of the defect's structures and on the perfect cell, with the atoms held. Those are the states that were stable in r²SCAN or might become so, and the hybrid hasn't tested any other charge. The valence-band top is the perfect cell's highest level, moved by r²SCAN's step from its k-point to the true top, and the gap of 2.6 eV is HSE06's by our DFT code. These values leave out spin–orbit coupling, which hardly changes the ground state's gap.", "As the Fermi level rises through the gap, the defect's charge goes from +1 to 0. (+1/0) is shallow: no deeper state of its electron was found, and a hydrogen-like model with a calculated band mass of 0.18 free-electron masses binds it by under 0.01 eV. No negative state was found to be stable in the gap.", "Counting from the valence-band top, the study from r²SCAN's energies, in the same gap, has (+1/0) shallow, under 0.01 eV from the conduction-band bottom by a hydrogen-like model.", "At a charge of +1, it has 4 O at 1.70 to 1.94 Å.", "In HSE06 some of the charge is in a band at a charge of 0, so that state is left out.", "These further numbers aren't settled. A state at a charge of 0 isn't counted, since some of the charge is in a band. If it is counted, then by HSE06's own states, at +1 and 0, (+1/0) lies 0.81 eV inside the conduction band. The energy of so spread an electron depends on the cell. At its one k-point, the perfect crystal's lowest empty level lies 1.03 eV above the conduction-band bottom, and the electron gains up to 0.12 eV by exchange with itself.", "A shallow level's depth isn't the hybrid's own, since the model takes its mass and permittivity from the study in r²SCAN. HSE06 often makes so wide a gap too narrow, by a few tenths of an eV or, in the widest, by over 2 eV, so levels may lie further from one edge or both than is given, and one just inside the true gap may be missed.", "The remaining notes are on the crystal's structure and ground state.", "The crystal lies 99 meV per atom above another structure of this formula, one from the Materials Project in space group P4_2/mnm."], "on_the_method": {"known_error": "This sort of defect wasn't checked systematically, but donors' levels deeper than 0.1 eV were 0.3 eV from measured ones on average, and anion vacancies' 0.5 eV."}}, "run_times": {"this_property": ["Our DFT code, r²SCAN single point (12 atoms, 5×5×5 k-mesh): 7 s on 4 vCPUs (Intel Xeon).", "Our DFT code, HSE06 single point with band energies (12 atoms, 5×5×5 k-mesh, bands at 1 k-point): 22 s on 16 vCPUs (Intel Xeon).", "Our DFT code, r²SCAN single point with band energies (12 atoms, 128 k-points, bands at 4 k-points): 6 s on 4 vCPUs (Intel Xeon).", "Our DFT code, r²SCAN DFPT Γ-point phonons, permittivity and Born charges with their ground state (12 atoms, 108 k-points, further k-points of its own for the field's response): 27 s on 16 vCPUs (AMD EPYC).", "pydefect, finite-size charge corrections, 5 runs: 2 to 3 s each on 4 vCPUs (AMD EPYC), summing to 11 s.", "Its runs, timed or not, include those on the perfect crystal, and the semilocal search for the defect's structures."]}}